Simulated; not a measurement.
{"formula": "Sr4Cu2WMoO12", "space_group": "P4/m", "property": "lattice thermal conductivity", "of": {"temperature_K": 600}, "method": {"name": "the phonons' Boltzmann equation with three-phonon, four-phonon and isotope scattering but none by spins, and wave-like tunnelling between branches, on forces from r²SCAN", "program": "The DFT code, phono3py 4.13 and FourPhonon 1.3, with our own scripts for the force constants", "known_error": "In our tests near 300 K, some in PBEsol, crystals that were too anharmonic for this method or had imaginary modes came out at 0.3 to 4 times the measured value."}, "notes": ["W and Mo are ordered here on sites with like surroundings, over which a real sample may mix them at random. The conductivity is the ordered model's. Scattering by disorder is left out, so the disordered alloy's may be several times lower, above all where it mixes unlike masses.", "An element's sites are numbered in the order in which the structure lists them.", "Wavevectors q are in the reciprocal axes of the conventional cell.", "The values leave out spin–orbit coupling.", "The remaining notes are on the crystal's structure and ground state.", "r²SCAN can choose the wrong magnetic order, or give one to a crystal that really has none."], "caution": "Some of these results are doubtful; see the notes after them.", "values": {"conductivity_W_per_m_K": null}, "structure": {"cell": {"a": 5.384, "c": 8.533}, "sites": [["Sr", "4i", 0, 0.5, 0.2489], ["Cu", "1a", 0, 0, 0], ["Cu", "1d", 0.5, 0.5, 0.5], ["W", "1b", 0, 0, 0.5], ["Mo", "1c", 0.5, 0.5, 0], ["O", "2g", 0, 0, 0.275], ["O", "2h", 0.5, 0.5, 0.2244], ["O", "4j", 0.207, 0.2984, 0], ["O", "4k", 0.1999, 0.7058, 0.5]], "relaxed_in": "r²SCAN", "starting_structure": "a calculated one from the Alexandria database"}, "ground_state": {"method": "r²SCAN", "program": "dft", "energy_above_hull_meV_per_atom": 34, "magnetic_order": "antiferromagnetic"}, "notes_on_the_results": {"notes": ["The conductivity isn't settled, since at 600 K the calculated widths of its phonons are on average 10.7% of their frequencies, and we trust this perturbation theory only up to 8%. The fitted force constants give no imaginary phonon.", "The solution itself came to 1.51 W/(m K), as a mean over directions. That and the figures below may be far off, and count as no values. In our tests, crystals that were too anharmonic mostly came out at 0.4 to 0.9 times their measured conductivities, but CuI at 4 times. The force constants were fitted to the forces in 36 randomly displaced supercells, with Born charges found by perturbation theory with PBEsol+U, on the crystal as relaxed in that, with a U of 7 eV on Cu, 4.38 eV on Mo and 6.2 eV on W.", "By direction, the solution came to 1.63 W/(m K) in the plane of a and b, and 1.28 along c.", "The forces are those of the antiferromagnetic state that was calculated, at 0 K. Its spins then have less symmetry than the crystal, so the fit averages the force constants over their domains, and misses the harmonic forces by 0.6%. Heat that the spins carry is left out, and so is their scattering of phonons. That scattering would lower the lattice's part, above all where the spins are disordered. In our test at 300 K, MnF₂, MnO and MnTe, and NiO and Fe₂O₃ with a U, came out at 0.7 to 1.4 times their measured conductivities, but Cr₂O₃ at 3.4 times.", "The heat capacity is 3.15 MJ/(m³ K). In displacements as large as classical thermal motion's, the cubic forces are 23% of the harmonic ones. The strongest bonds set that figure, which says little of a loosely held atom. Over all the modes, most of which carry little heat, the phonons' widths are on average 10.7% of their frequencies. Four-phonon collisions make 20% of the scattering of those that carry the heat.", "Half of the heat is carried by phonons below 63 cm⁻¹, and nine tenths below 352, in a spectrum that reaches 836 and whose widest gap runs from 467 to 517. Half is carried by free paths of over 3.4 nm, in modes that hold 1.0% of the heat capacity. Half is carried by phonons that are faster than 2.5 km/s, and half by those that live longer than 1.4 ps. These medians follow whichever modes still carry the heat, so more scattering can raise them.", "By frequency, in steps of 50 cm⁻¹ from zero, the shares of the heat are 36, 30, 10, 6, 3, 2, 4, 3 and 3%, with 5% above 450. By branch, counted from the lowest at each wavevector, the first 6 carry 14, 23, 21, 3, 3 and 1%, and the other 54 together 34%.", "These are the 8 modes with the largest shares of the heat on this mesh of 405 wavevectors, each with its number of equivalent wavevectors, its frequency, speed and lifetime, and their joint share: branch 3 at q = (1/9, 0, 0), ×4, 44 cm⁻¹, 6.2 km/s, 4.4 ps, 6.1%; branch 2 at q = (1/9, 0, 0), ×4, 24 cm⁻¹, 3.4 km/s, 14 ps, 6.0%; branch 3 at q = (0, 0, 1/5), ×2, 40 cm⁻¹, 5.0 km/s, 8.1 ps, 4.5%; branch 3 at q = (1/9, 1/9, 0), ×4, 60 cm⁻¹, 5.8 km/s, 2.9 ps, 3.1%; branch 3 at q = (1/9, 0, 1/5), ×8, 57 cm⁻¹, 5.1 km/s, 1.5 ps, 2.6%; branch 1 at q = (1/9, 0, 0), ×4, 20 cm⁻¹, 2.9 km/s, 7.7 ps, 2.3%; branch 1 at q = (1/9, 0, 1/5), ×8, 30 cm⁻¹, 2.6 km/s, 4.8 ps, 2.2%; branch 2 at q = (1/9, 0, 1/5), ×8, 31 cm⁻¹, 3.1 km/s, 3.2 ps, 2.1%. The modes nearest Γ also stand for the longer waves that the mesh misses, so their shares, and those of the lowest frequencies, depend on the mesh. The four-phonon rates are sampled at random, so the lifetime and share of a mode that is scattered mostly that way can be far off.", "It would be 14% higher without four-phonon scattering, the same with one isotope of each element, and the same by relaxation times, which treat every collision as resisting the flow. Tunnelling between modes gives 48% of it, or 0.73 W/(m K), which is left out of the shares of the heat above. Our own correction for the longest sound waves, which phono3py's mesh samples poorly, gives 7% of the conductivity. In grains of 100 nm, whose walls scatter every phonon, it is 1.43 W/(m K), or 95% as much. That includes 0.73 W/(m K) of tunnelling, which was calculated again with the walls' scattering added to the modes' widths. Of the heat in those grains, tunnelling aside, half is carried below 69 cm⁻¹ and nine tenths below 363, and the lowest three branches carry 54%. With tunnelling, the conductivity within such a grain is 1.54 W/(m K) along a, 1.54 along b and 1.22 along c. Tunnelling isn't calculated again for the mean values without four-phonon scattering and with one isotope of each element, but is held at 0.73 W/(m K).", "By the fitted force constants, the lowest optical mode at Γ is 78 cm⁻¹, with 99% of its kinetic energy on O (26% on O4 and 25% on O3); and the lowest mode of the waves that double the cell, at Z, is 48 cm⁻¹, moving the atoms mostly perpendicular to c, with 37% of its kinetic energy on Sr, 36% on W, 17% on O (11% on O4) and 11% on Cu (11% on Cu2). A mode can be low because its atoms are heavy, so these shares needn't show which atom is held most loosely.", "At 600 K its phonons are strongly damped. Heat then also shifts their frequencies, which is left out, and can change the value by a third or more.", "A separate calculation of its harmonic spectrum, by frozen waves, found no imaginary mode at its own wavevectors.", "The remaining notes are on the crystal's structure and ground state.", "Without a U, the gap in r²SCAN of a compound with moments on an open d shell can be several times too narrow."]}, "run_times": {"this_property": ["Drawing of randomly displaced supercells: 2 s on 4 vCPUs (AMD EPYC).", "r²SCAN single point, 40 runs (spin-polarised): from 45 s (120 atoms, 6 k-points) to 8.8 min (200 atoms, 2×2×2 k-mesh) on 16 vCPUs, summing to 1.7 h.", "PBEsol+U single point, 3 runs (40 atoms, spin-polarised): from 26 s (24 k-points) to 59 s (90 k-points) on 16 vCPUs (Intel Xeon), summing to 1.9 min.", "PBEsol+U search for the lowest filling of the orbitals (40 atoms, 6 k-points, spin-polarised, light settings): 74 s on 4 vCPUs (Intel Xeon).", "PBEsol+U relaxation (40 atoms, 24 k-points, spin-polarised, 6 steps): 30 s on 16 vCPUs (AMD EPYC).", "PBEsol+U single point with band energies, 3 runs (40 atoms, 90 k-points, spin-polarised): from 77 s (bands at 76 k-points) to 2.6 min (bands at 50 k-points) on 16 vCPUs, summing to 5.8 min.", "PBEsol+U DFPT permittivity and Born charges with their ground state (40 atoms, 36 k-points, further k-points of its own for the field's response, spin-polarised): 6.2 min on 16 vCPUs (Intel Xeon).", "phono3py and FourPhonon, phonon Boltzmann transport with three-phonon scattering and randomly sampled four-phonon processes, after a fit of force constants to given forces (20 atoms, 405 three-phonon q-points): 5.5 min on 16 vCPUs (AMD EPYC).", "Together these used 32 vCPU-hours."]}}